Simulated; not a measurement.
{"subject": "Segregation of N as an interstitial to the coincidence interface of Si-terminated CoSi2(111) with Ta-terminated WC-type TaN(0001)", "series": ["Guests as interstitials at the coincidence interface of Si-terminated CoSi2(111) with Ta-terminated WC-type TaN(0001), in which the guest changes", "N as an interstitial at the interfaces of CoSi2 (fluorite), in which the other material or the faces that meet changes"], "method": "Plane-wave PAW r²SCAN, at a cutoff of 510 eV, with no spin–orbit coupling, zero-point energy or entropy. The periodic cell has 189 sites and one guest for every 0.86 nm² of the interface, 9.9 Å from its images. Its size is fixed, and its second interface, whose atoms are held, is 15.5 Å away across the CoSi2. The learned potential PET-MAD proposed forms at the interface from 66 starts. r²SCAN relaxed 6 of those forms, mostly the likeliest to be lowest. The perfect crystal, in a cell of 96 sites, was searched likewise. The potential also started the guest on the host's sites, with that atom pushed into a hole or onto the face, and in further holes. Forms that DFT found lower from those are included. Throughout, the perfect crystal included, the guest is an added atom. It may prefer another sort of site, which isn't compared here. A guest beside a vacancy wasn't tried, and a large one may lie lower there. Nor was it tried on the sites of the TaN or inside that, where it may lie lower. Relaxations ran to 0.015 eV/Å, looser than the program's default, on 4 k-points with a Gaussian smearing of 0.25 eV. Each energy is a single point on 24 k-points, at a smearing of 0.15 eV, with a search for lower electronic states, extrapolated to no smearing. In those the program solves a few k-points and interpolates to the rest, which isn't its default, and the search's trials take a coarser mesh. The other cells' meshes are about as dense. The other methods are such single points on r²SCAN's lowest structures, scaled to their own volume of CoSi2: PBEsol (480 eV, lengths × 0.9993) and RPBE (480 eV, lengths × 1.0144). Neighbours are an element's atoms up to 1.25 times as far as its nearest. A segregation energy is a form's energy less that of the guest's lowest form in the perfect crystal, so a negative one means that the interface binds it. The perfect crystal's lowest form was also relaxed in r²SCAN in a cell of 324 sites. That changes its lowest energy by -0.11 eV in r²SCAN, and the segregation energies count from there. PBEsol and RPBE take r²SCAN's change. Whether the guest would dissolve or precipitate isn't tested.", "known_errors": "In our tests on 6 cases at interfaces, twice the area moved the lowest segregation energy by 0.04 eV on average (8% of the mean size, and at most 0.11 eV), and the change in the work of separation by 0.07 eV on average (8% of the mean size, and at most 0.18 eV). Harder searches on other potentials found a form over 0.05 eV lower, in the bulk or at the interface, in none of 20 random cases, and on the faces in 4 of 20. None of those tests had a compound wire or SiO2. An added guest in a conducting compound has many forms. ", "lab_check": "Too few measurements could be compared to pass or fail our segregation energies at interfaces. Against the only one, a loosely measured enthalpy at Al's interface with Al₂O₃, r²SCAN bound the guest too weakly, by 57% of the measured size.", "clean_interface": {"method": "r²SCAN", "surface_cells_of_wire_and_partner": [7, 12], "angle_between_their_shortest_lattice_vectors_deg": 10.9, "wire_strain_percent": 0, "partner_principal_strains_percent": [-2.2, -2.2], "wire_thickness_A": 15.5, "partner_thickness_A": 11.0, "wire_atoms_in_a_full_layer": 21, "wire_atoms_added_at_the_interface": 0, "wires_outer_layers": [{"atoms": 21, "spacing_from_the_partners_first_layer_A": 2.78}], "pairs_across_the_interface": {"Co-N": {"shortest_A": 3.96}, "Co-Ta": {"shortest_A": 2.75, "within_3.55_A": {"pairs_per_nm2": 21.0, "mean_A": 3.06}}, "Si-N": {"shortest_A": 3.57}, "Si-Ta": {"shortest_A": 2.42, "within_3.37_A": {"pairs_per_nm2": 25.7, "mean_A": 2.79}}}, "a_layer_of_the_wire": "It has 3 planes, over which its values are means. The outermost plane is 2.15 Å from the partner's first layer.", "work_of_separation_J_m2": 3.88, "work_of_parting_one_layer_within_the_wire_J_m2": 2.96, "found_by": "learned potentials' searches over translations and the number of the wire's formula units, with the lowest forms relaxed in r²SCAN. The orientation and termination were chosen, and the interface was kept sharp."}, "in_the_perfect_crystal": [{"form": "near a site of Co, whose atom it has pushed into a hole", "r²SCAN": {"site_without_the_guest": {"neighbours": "8 Si at a mean 2.30 Å", "Voronoi_volume_A3": 10.6}, "guest_to_the_pushed_atom_A": 3.38, "guest_off_that_site_A": 0.86, "guest_to_neighbours_A": {"Si": [1.92, 1.92, 1.92, 1.92]}, "guest_Voronoi_volume_A3": 11.3, "largest_move_of_the_host_but_for_the_pushed_atom_A": 0.18, "guest_Bader_charge_e": -2.34}}, {"form": "interstitial", "r²SCAN": {"nearest_site_of_the_clean_cell_A": 1.33, "guest_to_neighbours_A": {"Si": [1.66, 1.66], "Co": [1.92, 1.92]}, "guest_Voronoi_volume_A3": 10.2, "largest_move_of_the_host_A": 0.33, "guest_Bader_charge_e": -2.16, "above_the_lowest_eV": 0.19}}], "at_the_interface": [{"form": "interstitial, on the plane", "such_places_per_nm2": 1.17, "r²SCAN": {"nearest_site_of_the_clean_cell_A": 1.82, "guest_to_neighbours_A": {"Si": [1.79], "Co": [2.02], "Ta": [2.02, 2.05, 2.14]}, "guest_Voronoi_volume_A3": 9.9, "largest_move_of_the_host_A": 0.41, "guest_Bader_charge_e": -1.84, "segregation_energy_eV": -2.24}}, {"form": "interstitial, on the plane", "such_places_per_nm2": 1.17, "r²SCAN": {"nearest_site_of_the_clean_cell_A": 1.55, "guest_to_neighbours_A": {"Si": [1.75], "Co": [1.96], "Ta": [2.0, 2.09, 2.09]}, "guest_Voronoi_volume_A3": 9.5, "largest_move_of_the_host_A": 0.43, "guest_Bader_charge_e": -1.88, "segregation_energy_eV": -2.17}}, {"form": "interstitial, on the plane", "such_places_per_nm2": 1.17, "r²SCAN": {"nearest_site_of_the_clean_cell_A": 1.54, "guest_to_neighbours_A": {"Si": [1.78], "Ta": [2.01, 2.05, 2.15], "Co": [2.05]}, "guest_Voronoi_volume_A3": 9.9, "largest_move_of_the_host_A": 0.52, "guest_Bader_charge_e": -1.84, "segregation_energy_eV": -2.16}}, {"form": "interstitial, on the plane", "such_places_per_nm2": 1.17, "r²SCAN": {"nearest_site_of_the_clean_cell_A": 1.85, "guest_to_neighbours_A": {"Si": [1.81], "Co": [2.01], "Ta": [2.03, 2.04, 2.16]}, "guest_Voronoi_volume_A3": 9.9, "largest_move_of_the_host_A": 0.7, "guest_Bader_charge_e": -1.82, "segregation_energy_eV": -1.95}}, {"form": "interstitial, on the plane", "such_places_per_nm2": 1.17, "r²SCAN": {"nearest_site_of_the_clean_cell_A": 1.45, "guest_to_neighbours_A": {"Si": [1.77], "Co": [1.95], "Ta": [2.02, 2.07, 2.09]}, "guest_Voronoi_volume_A3": 9.5, "largest_move_of_the_host_A": 0.66, "guest_Bader_charge_e": -1.87, "segregation_energy_eV": -1.86}}, {"form": "interstitial, on the plane", "such_places_per_nm2": 1.17, "r²SCAN": {"nearest_site_of_the_clean_cell_A": 1.42, "guest_to_neighbours_A": {"Si": [1.76], "Co": [1.94], "Ta": [2.02, 2.08, 2.08]}, "guest_Voronoi_volume_A3": 9.4, "largest_move_of_the_host_A": 0.79, "guest_Bader_charge_e": -1.88, "segregation_energy_eV": -1.81}}], "lowest_form": {"segregation_energy_eV": {"r²SCAN": -2.24, "PBEsol": -2.18, "RPBE": -2.15}, "agreement": "The methods agree on the sign. In r²SCAN, PBEsol and RPBE the interface binds the guest. They span 0.09 eV, or 4% of the largest."}, "cohesion": {"method": "The cell is parted between its two materials by 13 Å of vacuum, with a dipole correction, and relaxed. The change in the work of separation is the guest's energy on the faces less that in its lowest form at the interface (Rice and Wang's measure), so a positive one strengthens it and a negative one embrittles it. This is ideal brittle parting, with no plasticity, and it matters only as far as the guest gathers there. r²SCAN relaxed 8 of the potential's forms on the faces. The two materials stay joined at the cell's second interface.", "lab_check": "This sort missed its lab check, of the sign of a guest's effect on adhesion. With the guest in the lowest form that counted on either face, r²SCAN (in some cases r²SCAN+rVV10) had the right sign in 12 of 13 cases where it lowers a measured adhesion, and in 6 of 11 where it raises one (3 of 11 before we found values on oxides' faces unsound, and stopped counting them). With the guest kept on the wire's face those were 9 of 13 and 9 of 11. Most of the measurements are loose, and a bare face can be far more reactive than a real one.", "with_the_guest_on_the_face_of_the_wire": {"form": "added, 0.6 Å beyond the outermost plane of the face of CoSi2, near a site of Co, whose atom it has pushed out", "r²SCAN": {"site_without_the_guest": {"neighbours": "7 Si at a mean 2.29 Å"}, "guest_to_the_pushed_atom_A": 3.47, "guest_off_that_site_A": 1.22, "guest_to_neighbours_A": {"Si": [1.82, 1.83, 1.84]}, "largest_move_of_the_host_but_for_the_pushed_atom_A": 0.45, "guest_Bader_charge_e": -2.22, "change_in_work_function_eV": -0.12}, "at_this_coverage": {"r²SCAN": {"J_m2": 0.17, "percent_of_the_clean_work": 4.4}}}, "with_the_guest_on_the_face_of_the_other_material": {"form": "added, 1.2 Å beyond the outermost plane of the face of TaN", "r²SCAN": {"guest_to_neighbours_A": {"Ta": [2.01, 2.02, 2.02], "N": [2.67]}, "largest_move_of_the_host_A": 0.04, "guest_Bader_charge_e": -1.47, "change_in_work_function_eV": -0.05, "segregation_energy_eV": -4.02}, "change_in_work_of_separation_eV_per_guest": {"r²SCAN": -1.78, "PBEsol": -1.54, "RPBE": -1.81}, "at_this_coverage": {"r²SCAN": {"J_m2": -0.33, "percent_of_the_clean_work": -8.6}}, "agreement": "The methods agree on the sign. In r²SCAN, PBEsol and RPBE it lowers the work of separation of the interface. They span 0.27 eV, or 15% of the largest."}, "notes_on_the_results": {"doubts": ["The clean CoSi2 parts more easily within itself, so this isn't where the joint would break, and its own atoms may also gain by staying on the other face."]}}, "structure": {"about": "The lowest form at the interface, relaxed in r²SCAN, in Å, from the guest outwards. The interface is normal to z.", "cell": [[9.396, 3.255, 0.0], [-7.517, 6.51, 0.0], [-0.164, 0.915, 26.537]], "atoms": "N 0.00 0.00 0.00; Si -0.59 1.22 -1.17; Co -0.58 -1.05 -1.62; Ta -0.15 -1.62 1.20; Ta -1.09 1.10 1.34; Ta 1.75 0.52 1.11; N 0.24 -0.02 2.69; Si 1.21 0.10 -2.50; Si 1.17 -2.38 -0.96; Co 1.24 2.31 -1.62; Ta -2.95 -1.06 1.23; Co 2.92 -0.99 -1.41; Si -2.42 -2.23 -0.94; Si 3.07 1.19 -1.04; Si -2.58 0.03 -2.34; Ta 0.88 3.22 1.21; Co -2.59 2.14 -1.35; Ta 2.78 -2.15 1.14; N -2.59 0.54 2.75; N -1.65 -2.19 2.66; N -0.67 2.70 2.73; N 1.19 -2.71 2.62; N 2.13 2.14 2.63; N 3.07 -0.54 2.57; Si -0.74 -3.22 -2.46; Si -0.71 -1.03 -3.93; Si -0.73 3.34 -2.38; Ta -3.77 1.66 1.29; Ta -1.88 3.76 1.22; Ta -1.00 1.07 4.15; Ta -0.06 -1.65 4.10; Ta -1.94 -3.84 1.17; Ta 1.82 0.53 4.08; Si 1.17 2.25 -3.95; Co -4.37 -1.15 -1.35; Ta 4.64 -0.02 0.98; Si 1.23 4.52 -0.95; Co 1.16 0.07 -4.72; Si -4.66 1.08 -0.96; Si 3.02 -1.03 -3.88; Si 3.03 -3.24 -2.42; Si -2.60 2.22 -3.83; Ta -2.89 -1.10 4.11; Si 4.69 -2.15 -0.98; Co -2.61 0.06 -4.61; Ta 0.89 3.24 4.12; Ta 2.76 -2.18 4.08; N -4.47 -1.64 2.61; Si 4.90 0.02 -2.36; N -3.49 3.28 2.68; N 0.27 -0.02 5.55; Si -0.74 1.15 -5.43; Co -0.78 -3.20 -4.70; Co -0.75 3.32 -4.63; Ta -5.68 -0.53 1.12; Ta -3.83 1.62 4.13; Ta -1.94 -3.81 4.09; Ta -1.94 3.79 4.12; Si 1.14 -2.11 -5.46; Si -4.46 -1.04 -3.84; Si 1.14 -4.28 -4.08; N -5.39 1.08 2.64; N -2.56 0.52 5.57; Ta 4.63 -0.01 4.05; N -1.63 -2.20 5.55; N -0.67 2.70 5.58; N 1.20 -2.73 5.54; N 2.14 2.15 5.56; N 3.07 -0.56 5.53; Si 3.04 1.13 -5.47; Si -2.65 -2.09 -5.44; Co 3.06 -3.17 -4.67; N 5.90 -1.08 2.62; Co 4.90 0.06 -4.62; Si -6.29 0.00 -2.47; Co 6.65 -1.13 -1.35; Co -6.38 2.16 -1.88; Ta -6.59 2.18 1.09; Ta -5.71 -0.56 4.08; Si 1.14 4.38 -5.46; Si 1.12 0.09 -7.00; Si -4.46 1.17 -5.45; Ta -0.98 1.06 7.02; Ta -0.05 -1.65 6.99; Ta 1.83 0.52 7.01; N -4.45 -1.65 5.53; N -3.50 3.25 5.56; Si -2.64 0.09 -6.95; Si 4.92 -2.09 -5.45; Ta -2.87 -1.11 6.99; Si -0.77 -3.16 -7.00; Si -0.76 3.34 -6.95; N -5.39 1.07 5.54; Ta 0.89 3.23 7.06; Ta 2.77 -2.19 7.01; Si 6.76 -1.03 -3.86; Co -0.77 1.18 -7.73; Co -6.32 0.03 -4.72; Ta -6.64 2.16 4.08; Co 1.11 -2.08 -7.74; Ta -3.81 1.61 7.00; N 5.89 -1.10 5.53; Ta -1.93 3.78 7.02; Si 3.00 -3.16 -6.97; Ta 4.64 -0.02 6.97; Co 3.00 1.18 -7.76; Co -2.65 -2.07 -7.73; N 0.28 -0.05 8.43; Si 4.88 0.09 -6.96; Si -0.77 -0.99 -8.51; N -8.19 1.61 2.63; N -2.54 0.51 8.41; N -1.63 -2.21 8.40; Si 1.11 2.27 -8.51; N -0.67 2.68 8.50; N 1.21 -2.75 8.45; Co 1.10 4.43 -7.74; N 3.07 -0.57 8.44; N 2.15 2.15 8.50; Ta -5.70 -0.56 7.00; Co -4.51 1.18 -7.74; Si 2.99 -0.99 -8.49; Si -2.64 2.27 -8.49; Co 4.88 -2.07 -7.73; Si -6.40 0.09 -7.01; Si 1.11 -4.25 -8.50; Si -4.52 -0.98 -8.52; N -3.49 3.24 8.45; N 1.20 4.86 8.49; N 4.95 1.62 8.40; Ta -6.63 2.15 7.01; Ta -0.08 -1.73 9.85; Ta -0.98 1.02 9.91; N -8.20 1.61 5.56; N -5.36 1.08 8.43; Ta 1.78 0.51 9.94; Si -0.77 1.19 -10.02; Ta 7.46 -0.57 7.00; Si 1.08 -2.05 -10.03; N 5.88 -1.11 8.42; Ta -2.87 -1.11 9.91; Si 2.97 1.24 -10.04; Si -2.68 -2.04 -10.03; Ta 2.77 -2.19 9.99; Ta -3.73 1.61 9.86; Ta 0.89 3.23 10.15; Ta -1.91 3.82 9.94; Ta 4.60 0.04 9.84; Co -0.80 -0.97 -10.83; Si 6.74 -0.98 -8.52; Ta 3.74 2.71 9.90; Si 1.06 4.45 -10.03; Si -4.55 1.20 -10.03; Co 1.08 2.30 -10.83; Co 2.96 -0.92 -10.80; Si 4.85 -2.04 -10.02; Co -2.64 2.28 -10.79; Si 1.07 0.14 -11.59; Co 1.04 -4.23 -10.80; Co -4.55 -0.95 -10.84; Si -2.67 0.14 -11.60; Si -0.81 -3.13 -11.60; Si -0.80 3.39 -11.59; Ta -6.60 2.11 9.94; Si 1.04 -1.14 12.03; Si 2.96 -3.13 -11.39; Si -1.02 2.28 12.06; Ta 7.43 -0.55 9.90; Si 2.67 2.06 12.06; Si 4.83 0.14 -11.60; Co 0.80 1.08 12.53; Co -1.01 -2.19 12.45; Si -2.87 -1.10 12.37; Co 6.71 -0.95 -10.83; Co -2.86 1.07 12.47; Si -0.86 -4.39 12.06; Si 4.53 -1.22 12.03; Si -0.79 -0.94 -13.07; Si -4.79 2.31 12.03; Si -6.44 0.13 -11.59; Co -0.94 4.40 12.53; Si 1.05 2.32 -13.08; Co 4.65 1.08 12.45; Si 2.92 -0.90 -13.05; Co 2.77 -2.19 12.96; Si -2.68 2.32 -13.04; Si 1.03 -4.21 -13.05; Si -4.60 -0.89 -13.07; Co -6.59 0.99 12.52; Si 6.66 -0.96 -13.08"}, "run_times": ["relaxations with the learned potential PET-MAD, which propose the guest's sites, 4 runs (96 to 189 atoms): 190 to 625 s each on 16 vCPUs (AMD EPYC, Intel Xeon).", "r²SCAN relaxation, 20 runs (96 to 190 atoms): 49 to 1,789 s each on 8 vCPUs (AMD EPYC, Intel Xeon).", "r²SCAN single point, with a search for lower electronic states, in the DFT code, 5 runs (96 to 97 atoms): 340 to 565 s each on 8 vCPUs (AMD EPYC).", "PBEsol stresses of the perfect crystal, for its lattice, in the DFT code (3 atoms): 6 s on 16 vCPUs (AMD EPYC).", "PBEsol single point, with a search for lower electronic states, in the DFT code, 2 runs (96 to 97 atoms): 178 to 275 s each on 8 vCPUs (AMD EPYC).", "RPBE stresses of the perfect crystal, for its lattice, in the DFT code (3 atoms): 6 s on 16 vCPUs (AMD EPYC).", "RPBE single point, with a search for lower electronic states, in the DFT code, 2 runs (96 to 97 atoms): 186 to 225 s each on 8 vCPUs (AMD EPYC).", "r²SCAN single point, with a search for lower electronic states, in the DFT code, 7 runs (189 to 190 atoms): 66 to 684 s each on one H200.", "r²SCAN single point, with a search for lower electronic states, in the DFT code, 6 runs (190 to 325 atoms): 75 to 495 s each on one H100.", "PBEsol single point, with a search for lower electronic states, in the DFT code, 5 runs (189 to 190 atoms): 30 to 50 s each on one H200.", "RPBE single point, with a search for lower electronic states, in the DFT code, 5 runs (189 to 190 atoms): 30 to 49 s each on one H200.", "r²SCAN relaxation, 13 runs (189 to 190 atoms): 20 to 30 s each on one H200.", "r²SCAN relaxation, 4 runs (189 to 325 atoms): 18 to 30 s each on one H100.", "PBEsol single point, with a search for lower electronic states, in the DFT code (190 atoms): 47 s on one H100.", "RPBE single point, with a search for lower electronic states, in the DFT code (190 atoms): 47 s on one H100."]}